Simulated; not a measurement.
{"formula": "Pt2AuIn2", "space_group": "Immm", "property": "orbital make-up of the electronic states", "method": {"name": "r²SCAN, with Löwdin's projections of the states", "program": "our DFT code", "known_error": "In our tests on 61 crystals, our DFT code and VASP agreed within 0.05 eV on a centre and 1 point on a share nine times in ten, but another choice of orbitals often changes a share by 10 to 60% of itself, and typically moves a centre by 0.1 eV, or by 0.3 for an early metal's d and 0.7 for a metal's p."}, "notes": ["Our DFT code projects the states on free atoms' orbitals, made orthogonal by Löwdin's method, and our own script averages over energy, so counts and shares are approximate.", "A shell's centre is the mean energy of the middle 80% of its filled states, over all its element's atoms, and its marks are the means around their 10% and 90% points. Its count includes its share of the bonds, so a formally empty shell has one too.", "Energies are from the Fermi level, and states are counted down to −12 eV, or −17 for In 5s and In 5p. A shell may have gaps between its marks, so its centre is a mean and needn't be a level. Weight in a distant band can pull a mark far out, and the centre too.", "Densities of states are of both spins, and are converged to about 5%, except beside narrow peaks and in dips. Those at the Fermi level are averaged over about 0.1 eV, so beside a steep edge they take in its tail.", "The rest of the states lies in shells that aren't named, such as most elements' outer s, or in no orbital, as between the atoms. Most metals' empty p shells aren't projected on, so their neighbours' counts and shares take in part of that weight.", "These states are calculated without spin–orbit coupling, which would split Au 5d, In 5p and Pt 5d."], "structure": {"cell": {"a": 3.942, "b": 6.533, "c": 7.289}, "sites": [["Pt", "4g", 0, 0.292, 0], ["Au", "2b", 0, 0.5, 0.5], ["In", "4i", 0, 0, 0.2889]], "relaxed_in": "r²SCAN", "starting_structure": "a calculated one from the Alexandria database"}, "values": {"filled_shells": {"Pt 5d": {"electrons_per_atom": 9.1, "centre_eV": -3.26, "lower_mark_eV": -5.5, "upper_mark_eV": -1.7}, "Au 5d": {"electrons_per_atom": 9.6, "centre_eV": -4.8, "lower_mark_eV": -6.2, "upper_mark_eV": -2.5}, "In 5s": {"electrons_per_atom": 1.1, "centre_eV": -6.37, "lower_mark_eV": -9.0, "upper_mark_eV": -1.8}, "In 5p": {"electrons_per_atom": 2.1, "centre_eV": -4.12, "lower_mark_eV": -7.8, "upper_mark_eV": -0.6}}, "states_at_the_fermi_level_per_eV_per_atom": 0.34, "mean_states_per_eV_per_atom_in_ranges_from_the_fermi_level": {"−1.5 to 0 eV": 0.35, "−0.3 to 0 eV": 0.39, "0 to 0.3 eV": 0.32, "0 to 1.5 eV": 0.33}, "shares_at_the_fermi_level_percent": {"In 5p": 39, "Pt 5d": 32, "In 5s": 10, "Au 5d": 5, "the rest": 14}, "states_at_the_fermi_level_per_eV_per_atom_of_its_element": {"Pt 5d": 0.27, "Au 5d": 0.087, "In 5s": 0.083, "In 5p": 0.33}}, "ground_state": {"method": "r²SCAN", "program": "our DFT code", "energy_above_hull_meV_per_atom": 104, "magnetic_order": "none"}, "notes_on_the_results": {"notes": ["Within 1.5 eV of the Fermi level the density of states, per eV and atom and averaged over about 0.1 eV, is highest (0.45) at −0.35 eV. Within 1.5 eV of the Fermi level it is lowest (0.26) at −0.90 eV."]}, "run_times": {"this_property": ["Our DFT code, r²SCAN single point with density of states (5 atoms, 10×10×10 k-mesh, 19×19×19 k-mesh for the density of states): 27 s on 16 vCPUs (Intel Xeon)."]}}